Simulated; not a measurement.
{"formula": "ZnPdF5", "space_group": "C2/c", "property": "effective masses", "method": {"name": "r²SCAN without spin–orbit coupling or phonons, as the bare bands' conductivity masses, averaged over each edge's carriers at 300 K", "program": "The DFT code and BoltzTraP2 26.3.1", "known_error": "We have no test on magnets, whose masses depend strongly on the functional."}, "notes": ["A carrier's mass is the harmonic mean over directions.", "The distance to the next band is the least at one k-point, among the states within 0.1 eV of the edge.", "The moments are held in their order, which a real crystal may have lost at 300 K. Another order, even of nearly the same energy, can halve or double a heavy mass.", "Coordinates of k are in the reciprocal axes of the conventional cell.", "The remaining notes are on the crystal's structure and ground state.", "r²SCAN can choose the wrong magnetic order, or give one to a crystal that really has none."], "caution": "Some of these results are doubtful; see the notes after them.", "values": {"electron_mass_mₑ": 1.8, "electron_masses_by_direction_mₑ": {"at 18° from a": 1.6, "at 18° from the normal to the ab plane": 1.8, "along b": 2.2}, "electron_density_of_states_mass_mₑ": 3.0, "effective_density_of_conduction_states_at_300_K_per_cm3": 1.3e+20, "conduction_bottom_at": "zone-boundary point k = (1, 0, 0)", "distance_to_the_next_conduction_band_of_its_spin_eV": 0.05, "hole_mass_mₑ": 0.88, "hole_masses_by_direction_mₑ": {"along [101]": 0.3, "along b": 21, "along [10−1]": 27}, "hole_density_of_states_mass_mₑ": 6.1, "effective_density_of_valence_states_at_300_K_per_cm3": 3.8e+20, "valence_top_at": "zone-boundary point k = (0.5, 0.5, 0)", "distance_to_the_next_valence_band_of_its_spin_eV": 0.74}, "structure": {"cell": {"a": 8.076, "b": 6.498, "c": 8.083, "beta": 115.07}, "sites": [["Zn", "4e", 0, 0.1062, 0.25], ["Pd", "4c", 0.25, 0.25, 0], ["F", "4e", 0, 0.7865, 0.25], ["F", "8f", 0.1148, 0.2985, 0.1477], ["F", "8f", 0.1994, 0.0442, 0.4941]], "relaxed_in": "r²SCAN", "starting_structure": "a calculated one from the Alexandria database"}, "ground_state": {"method": "r²SCAN", "program": "dft", "energy_above_hull_meV_per_atom": 70, "magnetic_order": "antiferromagnetic"}, "notes_on_the_results": {"notes": ["HSE06 puts the valence top near k = (0.05, 0.67, 0.45), so the holes' masses may differ from these.", "The gap of these bands, 1.23 eV, is well under HSE06's, 2.92, so their edges may be other states than the real ones, or have other shapes.", "The remaining notes are on the crystal's structure and ground state.", "Another structure of this formula, one built by analogy with a form of ZnNiF₅, in space group P-1, lies 10 meV per atom below the crystal.", "Without a U, the gap in r²SCAN of a compound with moments on an open d shell can be several times too narrow."]}, "run_times": {"this_property": ["r²SCAN single point with band energies, 6 runs (14 atoms, 192 k-points, spin-polarised): from 19 s (bands at 1 k-point) to 44 s (bands at 320 k-points) on 16 vCPUs (AMD EPYC), summing to 3.4 min.", "BoltzTraP2, band interpolation and Boltzmann transport (14 atoms, 6 bands, 672 irreducible k-points): 13 s on 4 vCPUs (AMD EPYC).", "Together these used 55 vCPU-minutes."]}}